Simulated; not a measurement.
{"formula": "Mn2AlB2", "space_group": "P4/mbm", "property": "magnetocrystalline anisotropy and orbital moments", "method": {"name": "r²SCAN with spin–orbit coupling, in the projected form, by second variation, summed by tetrahedra, without the spins' canting", "program": "dft", "known_error": "On 20 ferromagnetic metals in our tests, given their measured structures and orders, it had the measured easy direction for 16 and the anisotropy constant within a factor of two for 10, but another order can reverse its sign. r²SCAN has no unique form for spins that can tilt. On 60 random magnets with small cells, in the DFT code but with smearing, older PAW data and coarser k-meshes, the spin–orbit part in its multicollinear form, which we trust less, differed from the projected form's by a median of 21%, and had the other sign for 6."}, "notes": ["The anisotropy is for 0 K, and includes the dipolar energy. We haven't tested the orbital moments against measurements.", "The remaining notes are on the crystal's structure and ground state.", "r²SCAN can give a metal moments that are too large, or that the real one lacks, and can choose the wrong order."], "caution": "The crystal's structure or ground state is in some doubt; see the notes after the results.", "structure": {"cell": {"a": 5.583, "c": 2.814}, "sites": [["Mn", "4g", 0.1704, 0.6704, 0], ["Al", "2b", 0, 0, 0.5], ["B", "4h", 0.3857, 0.8857, 0.5]], "relaxed_in": "r²SCAN", "starting_structure": "a calculated one from the Alexandria database"}, "values": {"anisotropy_constant_MJ_per_m3": -0.4, "anisotropy_energy_meV_per_magnetic_atom": -0.054, "easy_plane_at_right_angles_to": "c", "direction_is_clear_of_the_k_point_error": true, "orbital_moments_μB": {"spins along c": {"Mn": -0.003}, "spins along a": {"Mn": 0.005}}}, "ground_state": {"method": "r²SCAN", "program": "dft", "energy_above_hull_meV_per_atom": 39, "magnetic_order": "antiferromagnetic"}, "notes_on_the_results": {"notes": ["In the calculated order, spins are parallel out to 2.69 Å, and opposed in all of the Mn–Mn pairs at 2.81 Å and in none at 2.93 Å. The real crystal's pattern can be another.", "Spin–orbit coupling is added to the collinear state by second variation. In r²SCAN the spin moments within atomic spheres are Mn ±1.12 μB.", "The spins lie in the plane at right angles to c. Along c they cost 0.054 meV per magnetic atom more, so K = −0.395 MJ/m³, to within about 0.006 from the k-points and how they are summed.", "In meV per magnetic atom, the energy along a less that along c is made of −0.0345 from spin–orbit coupling in second variation with smearing, +0.0016 from removing the smearing and −0.0212 from the dipolar fields between the atoms (without a sample's shape). Half the change in each element's spin–orbit energy is Mn −0.0340, Al −0.0003, B +0.0002. That splits what two elements cause together equally between them, and would add up to the first part if second order were exact.", "Orbital moments are means over a site's atoms, projected on orthogonalised (Löwdin) atomic orbitals, in second variation, and positive where parallel to the atom's spin.", "The dipolar part is summed over the spin density of the run without spin–orbit coupling. It leaves out each atom's field on itself, taking an atom to be all the points that lie nearest to it.", "In its projected form, r²SCAN sees the spin density only along the direction that is being tested, so a tilt of the spins away from that direction has no exchange field. Symmetry lets the spins cant when they lie along some of these directions. The projected form leaves out the energy of that canting, which can exceed the whole anisotropy, and reverse its sign.", "The finest k-mesh has 2,000 points. The directions' energies are summed on it by tetrahedra, which have no smearing but converge more slowly with the k-mesh. The density, the spin and orbital moments and the elements' shares have a Gaussian smearing of 0.1 eV. The PAW data and the cutoff, of 528 eV, are the defaults of the DFT code.", "The remaining notes are on the crystal's structure and ground state.", "The crystal lies 39 meV per atom above another structure of this formula, a measured one (COD 1534243) in space group Cmmm."]}, "run_times": {"this_property": ["r²SCAN single point (20 atoms, 250 k-points, spin-polarised): 16 s on 4 vCPUs (Intel Xeon).", "NumPy and SciPy, dipolar sum over the spin density: 7 s on 4 vCPUs (Intel Xeon).", "r²SCAN single point with force-theorem magnetic anisotropy, continued from the converged state (20 atoms, 250 k-points, 2,000-point k-mesh for the non-self-consistent bands, spin-polarised): 4.3 min on 4 vCPUs (Intel Xeon).", "Together these used 19 vCPU-minutes."]}}